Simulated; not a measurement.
{"formula": "HfGa", "space_group": "Pbcm", "property": "optical response and colour of a metal", "method": {"name": "r²SCAN", "program": "dft", "known_error": "In our tests on 21 metals, its reflectance near 633 nm missed the measured one by 4 percentage points in the median, but by 19 to 28 in copper, TiN and AuAl₂, and in an earlier test by 38 in VN."}, "notes": ["The spectrum is that of independent particles, without local fields or spin–orbit coupling. The free electrons' damping isn't calculated, but taken as 0.1 eV. The transitions between bands are smeared by 0.1 eV, and their lifetimes, which would smooth peaks and dips, are left out.", "A reflectance is a flat surface's at normal incidence, and the colour is that of its mirror reflection in daylight. They and ε are means over polarisations. The film is free-standing and has that mean ε, and the sunlight is AM1.5G. The sphere is far smaller than the wavelength, and a value for a range is a mean over photon energy.", "The lowest plasmon is taken as the first energy at which ε₁ rises through zero with an ε₂ under 2, or under 5 if that zero is sharp. The strongest peak of energy loss can lie far higher. Over 8 eV ε₁ often grazes zero, so the plasmon can be many eV wide, and another zero could have counted. Its energy hasn't been tested against measurement.", "The remaining notes are on the crystal's structure and ground state.", "A real form can lie above another if it is made at high pressure or temperature. DFT can also misrank two forms, as r²SCAN puts rutile above anatase, and hcp Co above bcc."], "structure": {"cell": {"a": 9.15, "b": 8.503, "c": 5.639}, "sites": [["Hf", "4c", 0.111, 0.25, 0], ["Hf", "4d", 0.1942, 0.6346, 0.25], ["Hf", "4d", 0.3833, 0.0259, 0.25], ["Ga", "4c", 0.5642, 0.25, 0], ["Ga", "4d", 0.0868, 0.9508, 0.25], ["Ga", "4d", 0.3495, 0.3655, 0.25]], "relaxed_in": "r²SCAN", "starting_structure": "a measured one from the Crystallography Open Database"}, "values": {"unscreened_plasma_energy_of_free_electrons_eV": 2.33, "least_unscreened_plasma_energy_over_polarisations_eV": 1.21, "polarisation_of_plasmon_and_onset": "along c", "lowest_plasmon_eV": 16.87, "interband_onset_eV": null, "reflectance_percent": {"450 nm": 47, "550 nm": 51, "633 nm": 53, "650 nm": 53}, "permittivity_at_633_nm": {"ε1": 2.6, "ε2": 21}, "interband_ε2": {"0.5 eV": 44, "0.75 eV": 50, "1 eV": 35, "1.25 eV": 33, "1.5 eV": 27, "2 eV": 21, "3 eV": 14, "5 eV": 11}, "colour_CIELAB": {"L*": 77, "a*": 1, "b*": 3, "C*": 4}, "sunlight_absorbed_by_an_opaque_piece_percent": 45, "daylight_through_a_10_nm_film_percent": 24, "width_of_hyperbolic_range_eV": 0.0, "absorption_of_a_small_sphere_in_water_um2_per_um3": {"400 to 700 nm": 14, "700 to 1350 nm": 4.4}, "mean_interband_ε2_from_800_to_2500_nm": 37}, "ground_state": {"method": "r²SCAN", "program": "dft", "energy_above_hull_meV_per_atom": 29, "magnetic_order": "none"}, "notes_on_the_results": {"notes": ["The free electrons' plasma energy is 2.33 eV (1.2 along a, 2.3 along b and 3.1 along c). The plasmon is given for light polarised along c, where the crystal conducts best. That polarisation's ε₁ first rises through zero at 0.46 eV, but with an ε₂ of 62 that is too damped to count as a plasmon. The lowest zero that is sharp, or has little loss, is the plasmon at 16.87 eV.", "For light polarised along c, the ε₂ of the transitions between bands is already over 1 at 0.3 eV, the lowest energy that is looked at, so no onset is given. A clear window, in which it stays under 1 just above the plasmon, is looked for only where the plasmon lies under 5 eV.", "At 633 nm, by axis, ε is 4.1 + 23i along a, 4.2 + 20i along b and −0.32 + 21i along c. Depending on the polarisation, it reflects 54% along a, 51% along b and 55% along c, a contrast of 4 points.", "The absorption of a small sphere of it in water has no strong, clear peak between 0.5 and 5 eV, but rises to 40 μm² per μm³ by 5 eV. The sphere's plasmon needs ε₁ near −3.5 and a small ε₂.", "From 0.76 eV to 2.27 eV, ε₁ is negative for one polarisation and positive for another, and that is the widest of several such stretches. But to count as hyperbolic it has to be larger in size than ε₂ in both, and no such range is 0.05 eV wide. Within that stretch it comes nearest at 1.00 eV, where ε is 16 + 33i along a, 20 + 31i along b and −9.0 + 43i along c.", "The remaining notes are on the crystal's structure and ground state.", "The crystal lies 29 meV per atom above another structure of this formula, one built by analogy with a form of ZrGa, in space group I4_1/amd."]}, "run_times": {"this_property": ["r²SCAN single point with independent-particle optics (24 atoms, 144 k-points, 72-point k-mesh for the optics, 424 bands, k·p interpolation between the k-points): 2.0 min on 16 vCPUs (AMD EPYC)."]}}